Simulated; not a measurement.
{"formula": "CuAuSn", "space_group": "I4/mmm", "property": "vacancy", "of": {"defect": "Sn vacancy", "ends_as": "Au on Sn's site beside a vacancy of Au", "charge": 0}, "method": {"name": "r²SCAN supercell, relaxed in a fixed cell", "program": "dft", "known_error": "In 25 pure metals the vacancy's energy was 0.3 eV from the measured one on average and up to 1.1 eV off; no alloy or metallic compound was checked, and of magnetic compounds only two oxides, whose O vacancies were 0.3 and 0.9 eV too high."}, "notes": ["It is in a supercell of 54 atoms that repeats every 10.8 Å.", "In the compound the chemical potential of Sn is at most its element's, and wherever it is lower, the vacancy costs less by as much.", "The values leave out spin–orbit coupling."], "caution": "Some of these results are doubtful; see the notes after them.", "structure": {"cell": {"a": 4.109, "c": 12.839}, "sites": [["Cu", "4c", 0, 0.5, 0], ["Au", "4e", 0, 0, 0.1312], ["Sn", "4e", 0, 0, 0.3451]], "relaxed_in": "r²SCAN", "starting_structure": "a calculated one from the Materials Project"}, "values": {"formation_energy_with_its_atom_put_in_its_element_eV": 1.09, "the_same_with_no_atom_moved_eV": 1.54, "element_as": "grey Sn (space group Fd-3m)", "change_of_net_moment_muB": 0.0}, "ground_state": {"method": "r²SCAN", "program": "dft", "energy_above_hull_meV_per_atom": 24, "magnetic_order": "none"}, "notes_on_the_results": {"notes": ["The energy with no atom moved is rough, since it adds the gain by relaxing as found on the relaxation's coarser k-points.", "Relaxing moves the nearest atoms: 5 Au by 0.07 to 2.40 Å inwards; 4 Cu by 0.06 Å outwards. That counts only the distance from the site, and the whole move is up to 3.09 Å. One Au atom moves into the empty site and leaves its own, so the defect is an antisite beside a vacancy of Au. The distances that shorten by 0.4 Å or more, to under 3.6 Å, are 4 Au–Cu from 5.16 to 2.69 Å and 4 Au–Au from 4.21 to 2.84 Å.", "The final run's finer k-points lowered the vacancy's energy by 0.12 eV, which is included. One Au lies 6.5 Å away, about as far as the supercell reaches, yet its bond to one Cu, which is 4.9 Å from the defect, goes from 2.66 to 2.77 Å. So the distortion may be that of the defect and its copies together, and a lone one's may differ. A learned potential (PET-OMat) gave DFT its first guess. It also pushed the atoms around this vacancy to look for other minima, and the lowest that it reached in that way led DFT to the form that counts. Such a search can miss a still lower one. Also relaxed: the same site from its first guess, 0.30 eV higher (its largest move is Cu's 0.15 Å). That comparison is only on the relaxation's coarser k-points."]}, "run_times": {"this_property": ["The learned potential PET-OMat, relaxations of a supercell with a vacancy (53 atoms, 1 defect position): 36 s on 16 vCPUs (AMD EPYC).", "r²SCAN relaxation in a fixed cell, 3 runs (3×3×3 k-mesh): from 34 s (54 atoms, 5 steps) to 86 s (53 atoms, 4 steps) on 16 vCPUs, summing to 3.1 min.", "r²SCAN single point, 6 runs (53 atoms): from 64 s (3×3×3 k-mesh) to 3.2 min (192 k-points) on 16 vCPUs (Intel Xeon), summing to 11 min.", "r²SCAN single point, 2 runs (6 atoms): 10 s (243 k-points) and 35 s (1,728 k-points) on 4 vCPUs (Intel Xeon).", "Together these used 4.1 vCPU-hours.", "Its runs, timed or not, include those on the perfect crystal, but not any shared ones behind its element's energy."]}}